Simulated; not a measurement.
{"formula": "CrPS4", "space_group": "P-1", "property": "electric field gradients and quadrupole couplings", "method": {"name": "r²SCAN+rVV10", "program": "dft", "known_error": "In our tests on 74 crystals, none a known magnet or with a U, 83 quadrupole couplings lay typically 10% from the measured ones, but small ones can be far off, and in four salts with nearly degenerate d orbitals Fe's Mössbauer splittings were mostly 1.6 to 3 times too large."}, "notes": ["The gradients are for atoms at rest. Vzz is the tensor's principal value of largest size. A coupling is the size of eQVzz/h, for the isotope's tabulated quadrupole moment Q (Stone, IAEA, INDC(NDS)-0833, 2021). A site's number counts its element's sites in the structure's order.", "The gradients are those of the magnetic state, whose order, uneven filling of the orbitals or slight distortion can give a site a gradient or an asymmetry that the structure's symmetry forbids. Where it makes a site's atoms differ, the largest is given. An NQR line leaves out the hyperfine field of that order, which would split it.", "The remaining notes are on the crystal's structure and ground state.", "Without a U, the gap in r²SCAN+rVV10 of a compound with moments on an open d shell can be several times too narrow.", "r²SCAN+rVV10 can choose the wrong magnetic order, or give one to a crystal that really has none."], "structure": {"cell": {"a": 5.846, "b": 6.639, "c": 6.848, "alpha": 85.11, "beta": 80.77, "gamma": 89.89}, "sites": [["Cr", "2i", 0.2273, 0.3811, 0.1218], ["P", "2i", 0.2915, 0.7191, 0.7781], ["S", "2i", 0.0601, 0.7358, 0.5916], ["S", "2i", 0.0755, 0.7237, 0.0529], ["S", "2i", 0.4375, 0.0917, 0.247], ["S", "2i", 0.4524, 0.4377, 0.7838]], "relaxed_in": "r²SCAN+rVV10", "starting_structure": "a calculated one from the Alexandria database"}, "values": {"sites": {"Cr": {"Vzz_1e21_V_per_m2": 0.82, "asymmetry": 0.22, "isotope": "53Cr", "quadrupole_coupling_size_MHz": 2.96, "highest_NQR_line_MHz": 1.49}, "P": {"Vzz_1e21_V_per_m2": -3.27, "asymmetry": 0.42}, "S1": {"Vzz_1e21_V_per_m2": 16.5, "asymmetry": 0.6, "Vzz_axis": "at 12° to its shortest bond (to P)", "isotope": "33S", "quadrupole_coupling_size_MHz": 27.6, "highest_NQR_line_MHz": 14.6}, "S2": {"Vzz_1e21_V_per_m2": 12.7, "asymmetry": 0.3, "Vzz_axis": "towards a neighbouring P", "isotope": "33S", "quadrupole_coupling_size_MHz": 21.3, "highest_NQR_line_MHz": 10.8}, "S3": {"Vzz_1e21_V_per_m2": 16.4, "asymmetry": 0.61, "Vzz_axis": "at 12° to its shortest bond (to P)", "isotope": "33S", "quadrupole_coupling_size_MHz": 27.6, "highest_NQR_line_MHz": 14.6}, "S4": {"Vzz_1e21_V_per_m2": 12.8, "asymmetry": 0.29, "Vzz_axis": "towards a neighbouring P", "isotope": "33S", "quadrupole_coupling_size_MHz": 21.4, "highest_NQR_line_MHz": 10.9}}}, "ground_state": {"method": "r²SCAN+rVV10", "program": "dft", "energy_above_hull_meV_per_atom": 48, "magnetic_order": "antiferromagnetic"}, "notes_on_the_results": {"notes": ["By Löwdin's projections, S1's p orbital along the axis of Vzz holds 1.17 electrons, and the two across it 1.67 each on average; S3's p orbital along the axis of Vzz holds 1.17 electrons, and the two across it 1.67 each on average; S4's p orbital along the axis of Vzz holds 1.24 electrons, and the two across it 1.63 each on average. These counts move charge from anions to cations, so they compare only between sites with like neighbours, and to about 0.03 electron. In our tests such counts followed large changes of a gradient, but not always those of about 10%.", "The remaining notes are on the crystal's structure and ground state.", "The crystal lies 48 meV per atom above another structure of this formula, in space group C2/m."]}, "run_times": {"this_property": ["r²SCAN+rVV10 single point with electric field gradients (24 atoms, 80 k-points, spin-polarised): 33 s on 16 vCPUs (AMD EPYC).", "r²SCAN+rVV10 single point (24 atoms, 80 k-points, spin-polarised): 48 s on 16 vCPUs (AMD EPYC).", "Together these used 22 vCPU-minutes."]}}